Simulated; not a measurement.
{"formula": "Cu2SiSe3", "space_group": "Cc", "property": "point defect", "of": {"defect": "Pm on Cu's site", "site": ["Cu", "4a", 0, 0.0867, 0]}, "method": {"name": "r²SCAN supercell at one k-point, searched from several starting structures in PBEsol, corrected for its size, and set against HSE06's band edges, with the 4f electrons of Pm held in the core, as many as Pm³⁺ has", "program": "VASP 6.6.1, with our DFT code for the band edges and the permittivity, and pydefect 0.10.1 for the correction", "known_error": "This sort of defect wasn't checked systematically, but donors' levels deeper than 0.1 eV were 0.4 eV from measured ones on average, and anion vacancies' 0.6 eV; any level at which the 4f shell of Pm gains or loses an electron is missing, and so is any charge that needs one; formation energies were 0.5 eV off for Schottky and Frenkel pairs, nearly all in halides, and a like calculation of neutral oxygen vacancies was 0.8 eV off."}, "notes": ["The remaining notes are on the crystal's structure and ground state.", "r²SCAN puts Cu's and Ag's filled d levels too high, so such a compound's gap is typically 0.6 to 1.1 eV too narrow, and can close."], "caution": "Some of these results are doubtful; see the notes after them.", "structure": {"cell": {"a": 6.676, "b": 11.727, "c": 6.681, "beta": 108.48}, "sites": [["Cu", "4a", 0, 0.0867, 0], ["Cu", "4a", 0.0088, 0.2548, 0.5013], ["Si", "4a", 0.0262, 0.4151, 0.0227], ["Se", "4a", 0.3828, 0.4152, 0.1217], ["Se", "4a", 0.3876, 0.0786, 0.143], ["Se", "4a", 0.3875, 0.2418, 0.6251]], "relaxed_in": "r²SCAN", "starting_structure": "a calculated one from the Materials Project"}, "values": {"host_band_gap_eV": 1.4, "stable_charges": [2, 0], "further_charges_may_be_stable": true, "transition_levels": [{"charges": "+2/0", "above_valence_band_eV": 0.81, "below_conduction_band_eV": 0.58}], "formation_energy_with_fermi_level_at_valence_band_top_eV": {"+2": 1.81, "+1": 2.8, "0": 3.44}, "formation_energy_with_fermi_level_in_mid_gap_eV": 3.21, "growth_for_these_energies": {"favours_the_defect": "most", "chemical_potentials_from_elements_at_0_K_eV": {"Pm": -4.78, "Cu": -0.02}, "in_equilibrium_with": ["the phases into which the crystal would decompose, in its place", "solid Cu₄Si from our own calculations", "solid SiSe₂ (structure by analogy)", "solid Pm₃CuSiSe₇ (structure by analogy)"]}, "capture_of_a_carrier": {"charge_before": 1, "captures": "electron", "zero_phonon_line_eV": 0.76, "relaxation_energy_eV": 0.8, "mean_phonon_energy_meV": null, "huang_rhys_factor": null, "classical_barrier_to_nonradiative_capture_eV": null, "emission_peak_if_radiative_eV": null, "emission_width_at_300_K_eV": null}}, "ground_state": {"method": "r²SCAN", "program": "our DFT code", "energy_above_hull_meV_per_atom": 19, "magnetic_order": "none"}, "notes_on_the_results": {"notes": ["Charges from +2 to 0 were calculated, in a supercell of 48 atoms whose images lie 10.2 Å apart. There, at one mean-value k-point, away from Γ, VASP relaxed ten defect structures with PBEsol, and then, with r²SCAN, the best at each charge that the defect held. A relaxation stops, often at its first step in the second functional, once it is predicted to gain under 4 meV more in the first or 8 meV in the second, and that gain is counted. One that runs out of steps may have up to 50 meV left. The size correction (after Kumagai and Oba) uses a static permittivity of 11.2 to 13.8 by axis. Of two sites it is on the one that is lowest at a charge of +2, by 0.32 eV in PBEsol. Its other charges were started only there, and on another site its levels may differ.", "Aligned by the mean electrostatic potential, HSE06's valence-band top lies 0.57 eV below r²SCAN's, and its conduction-band bottom 0.14 eV above r²SCAN's, whose gap is 0.68 eV with the supercell's settings. Unless it is said below, a deep level stays put while those edges move, so its depth changes by that edge's shift.", "The level (+2/0) takes more than one electron at once (negative U), and there the charge +1 lies 0.18 eV higher.", "At a charge of +2, it has 4 Se at 2.74 to 3.07 Å and 2 Cu at 3.13 Å, where Cu had 4 Se at 2.39 to 2.46 Å, and lies 1.0 Å off the site. At a charge of 0, it has 6 Se at 2.74 to 3.23 Å, 1 Cu at 2.88 Å and 2 Si at 3.16 to 3.26 Å, where Cu had 4 Se at 2.39 to 2.46 Å, and lies 2.1 Å off the site, and one Si atom has moved 1.9 Å off its site.", "These energies put the crystal 19 meV per atom above its competing phases of other formulas, which is within the functional's error, so it is taken as level with them, which narrows the chemical potentials' range or fixes them.", "At a charge of +1 the defect can capture an electron from the conduction-band bottom, which frees 0.76 eV. The atoms then rearrange, by 38.4 amu^½ Å in mass-weighted distance, and give 0.80 eV to phonons, which is more than that, so it gives off no light. Of that relaxation, 0.02 eV is the correction for the cell's size, mostly for the ions' polarisation beyond it. The motion and its forces are only those within the cell. An atom moves by 1.5 Å or more, so that distance is too long if a like site lies nearer. By the forces that set off that motion, the phonons' mean energy is 14 meV, and so the Huang–Rhys factor is 59. The two states' parabolas cross 0.00 eV up, which is the classical barrier to capture without light. Any error in HSE06's gap passes into these energies. This capture is at the level (+1/0), 0.64 eV above the valence-band top and 0.76 eV below the conduction-band bottom. That isn't among the levels above, since the state at a charge of +1 misses being stable by 0.18 eV where it comes nearest. In that state, with one unpaired electron and 53% of the atoms' spin on one Pm, one Si and one Se, it has 4 Se at 2.76 to 3.19 Å, 1 Si at 2.99 Å and 2 Cu at 3.11 to 3.14 Å, where Cu had 4 Se at 2.39 to 2.46 Å, and lies 1.1 Å off the site. One pair of parabolas doesn't describe so long a move, so the phonons' energy, the Huang–Rhys factor and the barrier can't be trusted. This isn't the light of a transition within Pm's own d or f shells, which wasn't calculated. In our tests in GaN, this method's emission peaks were 0.15 to 0.9 eV too low.", "The 4f electrons of Pm are held in the core, so any band edge, level or trapping that they would bring is left out. No run was made at a negative charge, since the search stops where PBEsol shows no level of the defect's own for more electrons, so such a state isn't ruled out.", "At a charge of 0 it has moved so far that it is really an interstitial beside a vacancy. Only the nearest neighbours are listed, so longer bonds may be left out."]}, "run_times": {"this_property": ["Our DFT code, r²SCAN single point (12 atoms, 36 k-points): 16 s on 4 vCPUs (AMD EPYC).", "Our DFT code, HSE06 single point with band energies (12 atoms, 4×4×4 k-mesh, bands at 1 k-point): 2.0 min on 16 vCPUs (AMD EPYC).", "Our DFT code, r²SCAN single point with band energies (12 atoms, 80 k-points, bands at 4 k-points): 26 s on 4 vCPUs (AMD EPYC).", "Our DFT code, r²SCAN DFPT Γ-point phonons, permittivity and Born charges with their ground state (12 atoms, 180 k-points, 180-point k-mesh for the density and further k-points of its own for the field's response): 3.1 min on 16 vCPUs (AMD EPYC).", "pydefect, finite-size charge corrections, 12 runs: 2 to 3 s each on 4 vCPUs (AMD EPYC), summing to 27 s.", "Its runs, timed or not, include those on the perfect crystal, and any on an element, but not those behind its hull of competing phases."]}}